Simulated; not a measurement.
{"pair": "Mg–Pd", "atomic_numbers": [12, 46], "series": ["Short-range repulsion between Mg and another atom", "Short-range repulsion between Pd and another atom"], "about": "The energy of two neutral atoms as they're pushed together, over that of the separate atoms in the same method. It sets how an ion scatters and slows in plasma etching, sputtering and implantation. Each value is that of the lowest electronic state found with the nuclei at rest. A real collision can be too fast to stay in that state, and can eject electrons, and in a solid the neighbours change the last few eV.", "method": "All-electron calculations in PySCF, spin-unrestricted, with scalar relativity (spin-free X2C), Gaussian nuclei, density fitting and no spin–orbit coupling. The basis is Dyall's uncontracted all-electron triple-zeta one, to which we added even-tempered diffuse functions, and d and f functions in its gaps. It has no counterpoise correction. Of the functionals, r²SCAN is the main one, and only ωB97M-V has a term for dispersion.", "search": "At each distance r²SCAN searched the spins and the numbers of filled σ, π, δ and φ orbitals, in the like double-zeta basis, with real orbitals and the symmetry C2v. It moved one electron at a time, tried the neighbouring distances' configurations and orbitals, and tried opposite spins on the two atoms. The other methods ranked up to twelve of its configurations within 2 eV of its lowest, in that basis. Its own lowest few and each of theirs were then run in the triple-zeta basis, where each method gives its lowest. They all start from r²SCAN's orbitals, so they can miss a state that it puts higher or lacks, as where Hartree–Fock would part the two spins further, or slide into another of the same symmetry. No solution's stability was tested, so one may be a saddle point, and too high. For each free atom, up to eight within 2 eV were run in every method. A d-block atom was also run from every high-spin filling of its s and d orbitals, and of their hybrids. Under about 100 eV, Hartree–Fock then made a like search of its own for the pair, and gives the lower of its two results. MP2 and CCSD(T) weren't run on that search's states.", "correlated_methods": "CCSD(T) is unrestricted MP2 in the triple-zeta basis, plus the difference between CCSD(T) and MP2 in the double-zeta one, without its highest empty orbitals. For the pair it's the lowest over the configurations that are lowest in r²SCAN, ωB97M-V or MP2. A run with an amplitude over 0.6 has broken down, and isn't counted, for the pair or for an atom. CCSD(T) also needs the same Hartree–Fock determinant in both bases. So under 100 eV it isn't given where a jump in the difference between their MP2 correlation energies suggests otherwise, as at about 0.2% of points. MP2 and CCSD(T) correlate the outer 28 of the 58 electrons, and are given only at distances where a gap still lies between those and the rest. In MP2 tests of four heavy pairs that freeze shallow shells, that raised the repulsion by up to 4% at 20 to 110 eV, and by up to 16% at a few eV.", "formulas": "ZBL, Kr–C and Molière aren't calculations of this pair. They're the general screened Coulomb formulas that simulators of sputtering and implantation use, with the last two on Firsov's screening length, as in SDTrimSP's manual (Mutzke et al., report IPP 2019-02).", "numerical_checks": "A sample of 89 pairs was searched again, about twice as widely. Atoms with open d shells are the hardest to search, and there is one such atom in 39 of those pairs, and two in 14. Of the sample's 1845 distances, the second search was over 0.05 eV lower at 5 (at worst by 0.08 eV, for Mg–La at 2.2 Å, or 4% of its energy of 2.11 eV), and the first at 4 (at worst by 0.12 eV, for Br–Zr at 2 Å, or 7.1% of its energy of -1.67 eV). At 24 test geometries of 12 pairs, a much finer grid, exact integrals on the same density, and dropping fewer nearly dependent functions each moved r²SCAN's repulsion by at most 0.004 eV, and at most 0.7%.", "lab_check": "This sort of pair hasn't been checked against measurements, which we have only for pairs of noble gases. Pairs of noble gases missed our check against 26 curves of 14 pairs, which were fitted to the scattering of fast beams between 1954 and 1974, and mostly come from one review (Leonas, Sov. Phys. Usp. 15, 266 (1973)). At the middles of those curves, from 0.4 to 78 eV, r²SCAN's closest approach is off by a mean 5.4% (the mark was 5%, the signed mean is +3.7% and the worst 13%), CCSD(T)'s by 5.4% and the ZBL formula's by 9.7%. In its changes between pairs, of a mean 0.61 Å, r²SCAN is off by 21% (the mark was a third), with the right sign in 219 of the 222 over 0.1 Å.", "doubts": ["Some of these results are doubtful; see the notes after them."], "free_atoms_in_r²SCAN": {"Mg": {"spin": 0, "highest_filled_level_eV": -4.82}, "Pd": {"spin": 0, "highest_filled_level_eV": -4.03, "spin_in_other_methods": {"Hartree–Fock": 2}}}, "energies_eV": [{"distance_Å": 0.2, "r²SCAN": 10062.1, "LDA": 10045.7, "PBE0": 10059.3, "ωB97M-V": 10063.9, "Hartree–Fock": 10071.1, "MP2": 10069.0, "CCSD(T)": 10069.2, "ZBL": 9994.6, "Kr–C": 9838.7, "Molière": 9552.5}, {"distance_Å": 0.25, "r²SCAN": 6172.3, "LDA": 6159.4, "PBE0": 6170.3, "ωB97M-V": 6174.0, "Hartree–Fock": 6178.4, "MP2": 6176.5, "CCSD(T)": 6176.6, "ZBL": 6178.5, "Kr–C": 6133.1, "Molière": 6081.9}, {"distance_Å": 0.3, "r²SCAN": 4045.0, "LDA": 4033.7, "PBE0": 4043.6, "ωB97M-V": 4046.7, "Hartree–Fock": 4050.6, "MP2": 4048.4, "CCSD(T)": 4048.5, "ZBL": 4041.5, "Kr–C": 4045.5, "Molière": 4135.1}, {"distance_Å": 0.35, "r²SCAN": 2808.0, "LDA": 2797.7, "PBE0": 2807.0, "ωB97M-V": 2809.8, "Hartree–Fock": 2814.5, "MP2": 2811.3, "CCSD(T)": 2811.6, "ZBL": 2756.8, "Kr–C": 2777.5, "Molière": 2943.2}, {"distance_Å": 0.4, "r²SCAN": 2017.7, "LDA": 2009.0, "PBE0": 2017.0, "ωB97M-V": 2019.5, "Hartree–Fock": 2024.0, "MP2": 2020.7, "CCSD(T)": 2020.9, "ZBL": 1943.1, "Kr–C": 1965.7, "Molière": 2164.4}, {"distance_Å": 0.45, "r²SCAN": 1455.7, "LDA": 1448.9, "PBE0": 1455.1, "ωB97M-V": 1457.3, "Hartree–Fock": 1459.6, "MP2": 1457.4, "CCSD(T)": 1457.3, "ZBL": 1406.2, "Kr–C": 1425.3, "Molière": 1630.0}, {"distance_Å": 0.5, "r²SCAN": 1062.8, "LDA": 1057.2, "PBE0": 1062.4, "ωB97M-V": 1064.3, "Hartree–Fock": 1065.6, "MP2": 1064.0, "CCSD(T)": 1063.8, "ZBL": 1040.0, "Kr–C": 1054.3, "Molière": 1249.4}, {"distance_Å": 0.6, "r²SCAN": 602.7, "LDA": 598.5, "PBE0": 602.7, "ωB97M-V": 604.1, "Hartree–Fock": 605.4, "MP2": 604.4, "CCSD(T)": 603.8, "ZBL": 598.8, "Kr–C": 605.6, "Molière": 762.1}, {"distance_Å": 0.7, "r²SCAN": 362.2, "LDA": 358.9, "PBE0": 362.2, "ωB97M-V": 363.5, "Hartree–Fock": 364.4, "MP2": 363.5, "CCSD(T)": 363.2, "ZBL": 363.2, "Kr–C": 366.1, "Molière": 481.0}, {"distance_Å": 0.8, "r²SCAN": 227.1, "LDA": 224.5, "PBE0": 227.2, "ωB97M-V": 228.3, "Hartree–Fock": 228.9, "MP2": 228.2, "CCSD(T)": 228.0, "ZBL": 228.9, "Kr–C": 230.0, "Molière": 310.6}, {"distance_Å": 0.9, "r²SCAN": 145.4, "LDA": 143.1, "PBE0": 145.5, "ωB97M-V": 146.6, "Hartree–Fock": 147.2, "MP2": 146.2, "CCSD(T)": 146.2, "ZBL": 148.7, "Kr–C": 148.8, "Molière": 204.0}, {"distance_Å": 1.0, "r²SCAN": 92.96, "LDA": 91.18, "PBE0": 93.28, "ωB97M-V": 94.32, "Hartree–Fock": 94.83, "MP2": 93.7, "CCSD(T)": 93.78, "ZBL": 98.91, "Kr–C": 98.56, "Molière": 135.7}, {"distance_Å": 1.1, "r²SCAN": 58.35, "LDA": 56.76, "PBE0": 58.82, "ωB97M-V": 59.78, "Hartree–Fock": 60.32, "MP2": 58.99, "CCSD(T)": 59.14, "ZBL": 67.15, "Kr–C": 66.44, "Molière": 91.18}, {"distance_Å": 1.2, "r²SCAN": 36.22, "LDA": 34.86, "PBE0": 36.76, "ωB97M-V": 37.5, "Hartree–Fock": 38.47, "MP2": 36.8, "CCSD(T)": 36.87, "ZBL": 46.41, "Kr–C": 45.41, "Molière": 61.78}, {"distance_Å": 1.3, "r²SCAN": 22.27, "LDA": 21.17, "PBE0": 22.81, "ωB97M-V": 23.42, "Hartree–Fock": 24.48, "MP2": 22.66, "CCSD(T)": 22.76, "ZBL": 32.59, "Kr–C": 31.38, "Molière": 42.16}, {"distance_Å": 1.4, "r²SCAN": 13.46, "LDA": 12.57, "PBE0": 14.0, "ωB97M-V": 14.52, "Hartree–Fock": 15.49, "MP2": 13.83, "CCSD(T)": 13.92, "ZBL": 23.22, "Kr–C": 21.88, "Molière": 28.94}, {"distance_Å": 1.5, "r²SCAN": 7.842, "LDA": 7.107, "PBE0": 8.383, "ωB97M-V": 8.832, "Hartree–Fock": 9.758, "MP2": 8.202, "CCSD(T)": 8.301, "ZBL": 16.77, "Kr–C": 15.36, "Molière": 19.97}, {"distance_Å": 1.6, "r²SCAN": 4.221, "LDA": 3.589, "PBE0": 4.75, "ωB97M-V": 5.154, "Hartree–Fock": 6.066, "MP2": 4.569, "CCSD(T)": 4.674, "ZBL": 12.26, "Kr–C": 10.85, "Molière": 13.84}, {"distance_Å": 1.8, "r²SCAN": 0.345, "LDA": -0.161, "PBE0": 0.841, "ωB97M-V": 1.188, "Hartree–Fock": 2.102, "MP2": 0.675, "CCSD(T)": 0.785, "ZBL": 6.776, "Kr–C": 5.487, "Molière": 6.724}, {"distance_Å": 2.0, "r²SCAN": -1.23, "LDA": -1.659, "PBE0": -0.773, "ωB97M-V": -0.463, "Hartree–Fock": 0.435, "MP2": -0.91, "CCSD(T)": -0.814, "ZBL": 3.893, "Kr–C": 2.816, "Molière": 3.307}, {"distance_Å": 2.2, "r²SCAN": -1.745, "LDA": -2.117, "PBE0": -1.334, "ωB97M-V": -1.055, "Hartree–Fock": -0.21, "MP2": -1.426, "CCSD(T)": -1.355, "ZBL": 2.309, "Kr–C": 1.461, "Molière": 1.643}], "closest_approach": {"about": "The turning point of a head-on collision with that energy in the centre-of-mass frame, by interpolating each method's energies.", "values": [{"energy_eV": 1, "distance_Å": {"r²SCAN": 1.75, "LDA": 1.716, "PBE0": 1.787, "ωB97M-V": 1.816, "Hartree–Fock": 1.911, "MP2": 1.774, "CCSD(T)": 1.782, "ZBL": 2.542, "Kr–C": 2.317, "Molière": 2.343}, "formulas'_errors_in_%_of_r²SCAN's_distance": {"ZBL": 45.2, "Kr–C": 32.4, "Molière": 33.9}, "of_the_methods_but_Hartree–Fock": {"spread_in_%_of_r²SCAN's_distance": 5.7, "against_ZBL": "all stop the atoms closer together"}}, {"energy_eV": 3, "distance_Å": {"r²SCAN": 1.646, "LDA": 1.622, "PBE0": 1.669, "ωB97M-V": 1.687, "Hartree–Fock": 1.738, "MP2": 1.661, "CCSD(T)": 1.666, "ZBL": 2.098, "Kr–C": 1.981, "Molière": 2.028}, "formulas'_errors_in_%_of_r²SCAN's_distance": {"ZBL": 27.5, "Kr–C": 20.3, "Molière": 23.2}, "of_the_methods_but_Hartree–Fock": {"spread_in_%_of_r²SCAN's_distance": 3.9, "against_ZBL": "all stop the atoms closer together"}}, {"energy_eV": 10, "distance_Å": {"r²SCAN": 1.456, "LDA": 1.442, "PBE0": 1.466, "ωB97M-V": 1.476, "Hartree–Fock": 1.495, "MP2": 1.463, "CCSD(T)": 1.465, "ZBL": 1.667, "Kr–C": 1.624, "Molière": 1.69}, "formulas'_errors_in_%_of_r²SCAN's_distance": {"ZBL": 14.5, "Kr–C": 11.5, "Molière": 16.0}, "of_the_methods_but_Hartree–Fock": {"spread_in_%_of_r²SCAN's_distance": 2.3, "against_ZBL": "all stop the atoms closer together"}}, {"energy_eV": 30, "distance_Å": {"r²SCAN": 1.239, "LDA": 1.23, "PBE0": 1.243, "ωB97M-V": 1.248, "Hartree–Fock": 1.255, "MP2": 1.242, "CCSD(T)": 1.243, "ZBL": 1.324, "Kr–C": 1.312, "Molière": 1.39}, "formulas'_errors_in_%_of_r²SCAN's_distance": {"ZBL": 6.9, "Kr–C": 5.9, "Molière": 12.2}, "of_the_methods_but_Hartree–Fock": {"spread_in_%_of_r²SCAN's_distance": 1.4, "against_ZBL": "all stop the atoms closer together"}}, {"energy_eV": 100, "distance_Å": {"r²SCAN": 0.984, "LDA": 0.98, "PBE0": 0.985, "ωB97M-V": 0.987, "Hartree–Fock": 0.988, "MP2": 0.986, "CCSD(T)": 0.986, "ZBL": 0.997, "Kr–C": 0.996, "Molière": 1.077}, "formulas'_errors_in_%_of_r²SCAN's_distance": {"ZBL": 1.4, "Kr–C": 1.3, "Molière": 9.4}, "of_the_methods_but_Hartree–Fock": {"spread_in_%_of_r²SCAN's_distance": 0.7, "against_ZBL": "all stop the atoms closer together"}}, {"energy_eV": 300, "distance_Å": {"r²SCAN": 0.74, "LDA": 0.737, "PBE0": 0.74, "ωB97M-V": 0.74, "Hartree–Fock": 0.741, "MP2": 0.74, "CCSD(T)": 0.74, "ZBL": 0.741, "Kr–C": 0.742, "Molière": 0.808}, "formulas'_errors_in_%_of_r²SCAN's_distance": {"ZBL": 0.1, "Kr–C": 0.3, "Molière": 9.3}, "of_the_methods_but_Hartree–Fock": {"spread_in_%_of_r²SCAN's_distance": 0.4, "against_ZBL": "all stop the atoms closer together"}}, {"energy_eV": 1000, "distance_Å": {"r²SCAN": 0.51, "LDA": 0.509, "PBE0": 0.51, "ωB97M-V": 0.51, "Hartree–Fock": 0.511, "MP2": 0.51, "CCSD(T)": 0.51, "ZBL": 0.507, "Kr–C": 0.509, "Molière": 0.544}, "formulas'_errors_in_%_of_r²SCAN's_distance": {"ZBL": -0.7, "Kr–C": -0.2, "Molière": 6.6}, "of_the_methods_but_Hartree–Fock": {"spread_in_%_of_r²SCAN's_distance": 0.2, "against_ZBL": "all stop the atoms farther apart"}}, {"energy_eV": 3000, "distance_Å": {"r²SCAN": 0.3405, "LDA": 0.34, "PBE0": 0.3405, "ωB97M-V": 0.3406, "Hartree–Fock": 0.3408, "MP2": 0.3407, "CCSD(T)": 0.3407, "ZBL": 0.3385, "Kr–C": 0.3394, "Molière": 0.347}, "formulas'_errors_in_%_of_r²SCAN's_distance": {"ZBL": -0.6, "Kr–C": -0.3, "Molière": 1.9}, "of_the_methods_but_Hartree–Fock": {"spread_in_%_of_r²SCAN's_distance": 0.2, "against_ZBL": "all stop the atoms farther apart"}}]}, "momentum_transfer_cross_section": {"about": "The classical scattering integral of 1 − cos θ over the impact area, at that energy in the centre-of-mass frame, by our own quadrature. A calculated curve counts only where it's positive, so the pair's attraction is left out. The nuclear stopping is the energy that the moving atom loses to one at rest, integrated over the impact area, and so is that area times half its loss in a head-on collision. It's for the elements' mean masses, and leaves out electronic stopping.", "values": [{"energy_eV": 100, "area_Å²": {"r²SCAN": 3.55, "LDA": 3.52, "PBE0": 3.56, "ωB97M-V": 3.58, "Hartree–Fock": 3.58, "MP2": 3.56, "CCSD(T)": 3.57, "ZBL": 3.73, "Kr–C": 3.72, "Molière": 4.28}, "formulas'_errors_in_%_of_r²SCAN's_area": {"ZBL": 4.9, "Kr–C": 4.6, "Molière": 20.5}, "nuclear_stopping": {"Mg on Pd": {"energy_in_the_laboratory_eV": 123, "eV_Å²": {"r²SCAN": 132.0, "ZBL": 139.0}}, "Pd on Mg": {"energy_in_the_laboratory_eV": 538, "eV_Å²": {"r²SCAN": 578.0, "ZBL": 607.0}}}}, {"energy_eV": 300, "area_Å²": {"r²SCAN": 2.13, "LDA": 2.12, "PBE0": 2.13, "ωB97M-V": 2.13, "Hartree–Fock": 2.13, "MP2": 2.13, "CCSD(T)": 2.13, "ZBL": 2.13, "Kr–C": 2.13, "Molière": 2.53}, "formulas'_errors_in_%_of_r²SCAN's_area": {"ZBL": -0.2, "Kr–C": 0.2, "Molière": 18.6}, "nuclear_stopping": {"Mg on Pd": {"energy_in_the_laboratory_eV": 369, "eV_Å²": {"r²SCAN": 237.0, "ZBL": 237.0}}, "Pd on Mg": {"energy_in_the_laboratory_eV": 1614, "eV_Å²": {"r²SCAN": 1040.0, "ZBL": 1040.0}}}}, {"energy_eV": 1000, "area_Å²": {"r²SCAN": 1.05, "LDA": 1.05, "PBE0": 1.05, "ωB97M-V": 1.05, "Hartree–Fock": 1.06, "MP2": 1.06, "CCSD(T)": 1.05, "ZBL": 1.04, "Kr–C": 1.05, "Molière": 1.23}, "formulas'_errors_in_%_of_r²SCAN's_area": {"ZBL": -1.0, "Kr–C": -0.3, "Molière": 16.8}, "nuclear_stopping": {"Mg on Pd": {"energy_in_the_laboratory_eV": 1228, "eV_Å²": {"r²SCAN": 392.0, "ZBL": 388.0}}, "Pd on Mg": {"energy_in_the_laboratory_eV": 5379, "eV_Å²": {"r²SCAN": 1720.0, "ZBL": 1700.0}}}}, {"energy_eV": 3000, "area_Å²": {"r²SCAN": 0.502, "LDA": 0.501, "PBE0": 0.502, "ωB97M-V": 0.503, "Hartree–Fock": 0.503, "MP2": 0.503, "CCSD(T)": 0.503, "ZBL": 0.491, "Kr–C": 0.495, "Molière": 0.543}, "formulas'_errors_in_%_of_r²SCAN's_area": {"ZBL": -2.3, "Kr–C": -1.5, "Molière": 8.1}, "nuclear_stopping": {"Mg on Pd": {"energy_in_the_laboratory_eV": 3685, "eV_Å²": {"r²SCAN": 560.0, "ZBL": 547.0}}, "Pd on Mg": {"energy_in_the_laboratory_eV": 16136, "eV_Å²": {"r²SCAN": 2450.0, "ZBL": 2400.0}}}}]}, "electronic_states": {"about": "In r²SCAN. The screening is the energy as a share of the bare nuclei's repulsion. The spin is the excess of electrons with one spin over those with the other, or 2S. Where S² is well over S(S + 1), the determinant mixes several spin states, and its spin needn't be the true ground state's. Other methods' spins are given where their lowest configuration's differs. A dipole is positive if the second atom's end is. The next configuration's energy is over the lowest's, and is given only where one that was run lies within 1 eV. It has to differ in its numbers of σ, π, δ or φ electrons, or of doubly filled orbitals.", "values": [{"distance_Å": 0.2, "screening": 0.253, "electrons": "24 σ, 26 π, 8 δ", "spin": 2, "S²": 2.03, "highest_filled_level_eV": -5.45, "dipole_D": -1.88, "starts_tried": 9}, {"distance_Å": 0.25, "screening": 0.194, "electrons": "24 σ, 26 π, 8 δ", "spin": 2, "S²": 2.02, "highest_filled_level_eV": -5.28, "dipole_D": -2.72, "next_configuration_eV": 0.85, "starts_tried": 10}, {"distance_Å": 0.3, "screening": 0.153, "electrons": "24 σ, 26 π, 8 δ", "spin": 2, "S²": 2.02, "highest_filled_level_eV": -5.14, "dipole_D": -3.34, "next_configuration_eV": 0.72, "starts_tried": 11}, {"distance_Å": 0.35, "screening": 0.124, "electrons": "24 σ, 26 π, 8 δ", "spin": 2, "S²": 2.02, "highest_filled_level_eV": -4.98, "dipole_D": -4.0, "next_configuration_eV": 0.66, "starts_tried": 15}, {"distance_Å": 0.4, "screening": 0.102, "electrons": "25 σ, 25 π, 8 δ", "spin": 2, "S²": 2.01, "highest_filled_level_eV": -4.69, "dipole_D": -0.34, "next_configuration_eV": 0.33, "starts_tried": 16}, {"distance_Å": 0.45, "screening": 0.0824, "electrons": "25 σ, 25 π, 8 δ", "spin": 2, "S²": 2.01, "highest_filled_level_eV": -4.62, "dipole_D": 0.77, "spin_in_other_methods": {"ωB97M-V": 0, "MP2": 0, "CCSD(T)": 0}, "next_configuration_eV": 0.4, "starts_tried": 13}, {"distance_Å": 0.5, "screening": 0.0669, "electrons": "25 σ, 25 π, 8 δ", "spin": 2, "S²": 2.01, "highest_filled_level_eV": -5.26, "dipole_D": 1.27, "next_configuration_eV": 0.24, "starts_tried": 13}, {"distance_Å": 0.6, "screening": 0.0455, "electrons": "24 σ, 26 π, 8 δ", "spin": 2, "S²": 2.01, "highest_filled_level_eV": -5.69, "dipole_D": 1.9, "spin_in_other_methods": {"Hartree–Fock": 4}, "next_configuration_eV": 0.97, "starts_tried": 19}, {"distance_Å": 0.7, "screening": 0.0319, "electrons": "24 σ, 26 π, 8 δ", "spin": 2, "S²": 2.06, "highest_filled_level_eV": -5.56, "dipole_D": 0.44, "starts_tried": 13}, {"distance_Å": 0.8, "screening": 0.0229, "electrons": "24 σ, 26 π, 8 δ", "spin": 2, "S²": 2.04, "highest_filled_level_eV": -4.61, "dipole_D": 0.66, "next_configuration_eV": 0.68, "starts_tried": 13}, {"distance_Å": 0.9, "screening": 0.0165, "electrons": "25 σ, 25 π, 8 δ", "spin": 2, "S²": 2.01, "highest_filled_level_eV": -4.08, "dipole_D": 2.14, "next_configuration_eV": 0.06, "starts_tried": 12}, {"distance_Å": 1.0, "screening": 0.0117, "electrons": "25 σ, 25 π, 8 δ", "spin": 2, "S²": 2.0, "highest_filled_level_eV": -3.43, "dipole_D": 3.86, "next_configuration_eV": 0.23, "starts_tried": 12}, {"distance_Å": 1.1, "screening": 0.00808, "electrons": "26 σ, 24 π, 8 δ", "spin": 0, "S²": 0.69, "highest_filled_level_eV": -3.59, "dipole_D": -0.04, "spin_in_other_methods": {"Hartree–Fock": 2}, "next_configuration_eV": 0.22, "starts_tried": 10}, {"distance_Å": 1.2, "screening": 0.00547, "electrons": "26 σ, 24 π, 8 δ", "spin": 0, "S²": 0.33, "highest_filled_level_eV": -4.03, "dipole_D": 0.51, "next_configuration_eV": 0.72, "starts_tried": 8}, {"distance_Å": 1.3, "screening": 0.00364, "electrons": "26 σ, 24 π, 8 δ", "spin": 0, "S²": 0.0, "highest_filled_level_eV": -4.25, "dipole_D": 0.45, "starts_tried": 8}, {"distance_Å": 1.4, "screening": 0.00237, "electrons": "26 σ, 24 π, 8 δ", "spin": 0, "S²": 0.0, "highest_filled_level_eV": -4.67, "dipole_D": -0.09, "starts_tried": 8}, {"distance_Å": 1.5, "screening": 0.00148, "electrons": "26 σ, 24 π, 8 δ", "spin": 0, "S²": 0.0, "highest_filled_level_eV": -5.0, "dipole_D": -0.48, "starts_tried": 12}, {"distance_Å": 1.6, "screening": 0.00085, "electrons": "26 σ, 24 π, 8 δ", "spin": 0, "S²": 0.0, "highest_filled_level_eV": -5.2, "dipole_D": -0.76, "starts_tried": 10}, {"distance_Å": 1.8, "screening": 7.8e-05, "electrons": "26 σ, 24 π, 8 δ", "spin": 0, "S²": 0.0, "highest_filled_level_eV": -4.97, "dipole_D": -1.09, "starts_tried": 14}, {"distance_Å": 2.0, "screening": -0.000309, "electrons": "26 σ, 24 π, 8 δ", "spin": 0, "S²": 0.0, "highest_filled_level_eV": -4.68, "dipole_D": -1.25, "starts_tried": 14}, {"distance_Å": 2.2, "screening": -0.000483, "electrons": "26 σ, 24 π, 8 δ", "spin": 0, "S²": 0.0, "highest_filled_level_eV": -4.48, "dipole_D": -1.3, "starts_tried": 14}]}, "convergence_with_the_basis": [{"distance_Å": 0.35, "r²SCAN_eV": {"double_zeta": 2840.2, "triple_zeta": 2808.0, "quadruple_zeta": 2805.0}, "triple_over_quadruple_in_%": 0.1}, {"distance_Å": 0.7, "r²SCAN_eV": {"double_zeta": 365.6, "triple_zeta": 362.2, "quadruple_zeta": 361.6}, "triple_over_quadruple_in_%": 0.2}, {"distance_Å": 1.2, "r²SCAN_eV": {"double_zeta": 36.59, "triple_zeta": 36.22, "quadruple_zeta": 36.18}, "triple_over_quadruple_in_%": 0.1}, {"distance_Å": 1.6, "r²SCAN_eV": {"double_zeta": 4.315, "triple_zeta": 4.221, "quadruple_zeta": 4.207}, "triple_over_quadruple_in_%": 0.3}], "against_VASP": {"about": "How close VASP's PAW files can come. These are other runs than those above: r²SCAN without spin and with Fermi smearing of 0.3 eV, for the pair and its atoms, so that both codes treat spin and occupations alike. The values are free energies. VASP had its PBE-made files, a cubic box of 11 Å and the stated cutoff. Its error is against PySCF with all electrons, and includes those of its frozen cores, its overlapping spheres, its cutoff and its box, and that of PySCF's basis. The box's reached 3.5% in tests with Cs, at 3 eV. VASP's error is given as a percentage only where the all-electron repulsion is over 3 eV. A null is a run that didn't converge or finish, as VASP's may not where its spheres overlap far.", "values": [{"distance_Å": 0.8, "all_electrons_eV": 227.6, "VASP_eV": {"Mg and Pd at 400 eV": 54.53, "Mg_pv and Pd_pv at 500 eV": 234.7, "Mg_sv_GW and Pd_sv_GW at 900 eV": 269.8}, "error_in_%": {"Mg and Pd at 400 eV": -76.0, "Mg_pv and Pd_pv at 500 eV": 3.2, "Mg_sv_GW and Pd_sv_GW at 900 eV": 18.6}}, {"distance_Å": 0.9, "all_electrons_eV": 145.5, "VASP_eV": {"Mg and Pd at 400 eV": 37.27, "Mg_pv and Pd_pv at 500 eV": 137.0, "Mg_sv_GW and Pd_sv_GW at 900 eV": 159.8}, "error_in_%": {"Mg and Pd at 400 eV": -74.4, "Mg_pv and Pd_pv at 500 eV": -5.8, "Mg_sv_GW and Pd_sv_GW at 900 eV": 9.8}}, {"distance_Å": 1.0, "all_electrons_eV": 93.08, "VASP_eV": {"Mg and Pd at 400 eV": 26.28, "Mg_pv and Pd_pv at 500 eV": 80.69, "Mg_sv_GW and Pd_sv_GW at 900 eV": 97.51}, "error_in_%": {"Mg and Pd at 400 eV": -71.8, "Mg_pv and Pd_pv at 500 eV": -13.3, "Mg_sv_GW and Pd_sv_GW at 900 eV": 4.8}}, {"distance_Å": 1.1, "all_electrons_eV": 58.57, "VASP_eV": {"Mg and Pd at 400 eV": 19.47, "Mg_pv and Pd_pv at 500 eV": 49.11, "Mg_sv_GW and Pd_sv_GW at 900 eV": 60.44}, "error_in_%": {"Mg and Pd at 400 eV": -66.8, "Mg_pv and Pd_pv at 500 eV": -16.2, "Mg_sv_GW and Pd_sv_GW at 900 eV": 3.2}}, {"distance_Å": 1.2, "all_electrons_eV": 36.44, "VASP_eV": {"Mg and Pd at 400 eV": 15.07, "Mg_pv and Pd_pv at 500 eV": 31.23, "Mg_sv_GW and Pd_sv_GW at 900 eV": 37.46}, "error_in_%": {"Mg and Pd at 400 eV": -58.6, "Mg_pv and Pd_pv at 500 eV": -14.3, "Mg_sv_GW and Pd_sv_GW at 900 eV": 2.8}}, {"distance_Å": 1.3, "all_electrons_eV": 22.5, "VASP_eV": {"Mg and Pd at 400 eV": 11.62, "Mg_pv and Pd_pv at 500 eV": 20.51, "Mg_sv_GW and Pd_sv_GW at 900 eV": 23.01}, "error_in_%": {"Mg and Pd at 400 eV": -48.3, "Mg_pv and Pd_pv at 500 eV": -8.9, "Mg_sv_GW and Pd_sv_GW at 900 eV": 2.3}}, {"distance_Å": 1.4, "all_electrons_eV": 13.71, "VASP_eV": {"Mg and Pd at 400 eV": 8.514, "Mg_pv and Pd_pv at 500 eV": 13.45, "Mg_sv_GW and Pd_sv_GW at 900 eV": 13.95}, "error_in_%": {"Mg and Pd at 400 eV": -37.9, "Mg_pv and Pd_pv at 500 eV": -1.8, "Mg_sv_GW and Pd_sv_GW at 900 eV": 1.8}}, {"distance_Å": 1.5, "all_electrons_eV": 8.097, "VASP_eV": {"Mg and Pd at 400 eV": 5.753, "Mg_pv and Pd_pv at 500 eV": 8.473, "Mg_sv_GW and Pd_sv_GW at 900 eV": 8.214}, "error_in_%": {"Mg and Pd at 400 eV": -28.9, "Mg_pv and Pd_pv at 500 eV": 4.6, "Mg_sv_GW and Pd_sv_GW at 900 eV": 1.4}}, {"distance_Å": 1.6, "all_electrons_eV": 4.476, "VASP_eV": {"Mg and Pd at 400 eV": 3.463, "Mg_pv and Pd_pv at 500 eV": 4.89, "Mg_sv_GW and Pd_sv_GW at 900 eV": 4.534}, "error_in_%": {"Mg and Pd at 400 eV": -22.6, "Mg_pv and Pd_pv at 500 eV": 9.2, "Mg_sv_GW and Pd_sv_GW at 900 eV": 1.3}}, {"distance_Å": 1.8, "all_electrons_eV": 0.587, "VASP_eV": {"Mg and Pd at 400 eV": 0.403, "Mg_pv and Pd_pv at 500 eV": 0.728, "Mg_sv_GW and Pd_sv_GW at 900 eV": 0.601}}, {"distance_Å": 2.0, "all_electrons_eV": -1.011, "VASP_eV": {"Mg and Pd at 400 eV": -1.058, "Mg_pv and Pd_pv at 500 eV": -0.974, "Mg_sv_GW and Pd_sv_GW at 900 eV": -1.01}}]}, "notes_on_the_results": {"doubts": ["At 0.6 Å a coupled-cluster amplitude is over 0.25, so one determinant describes the pair poorly, and MP2 and CCSD(T) are less sure there."]}, "run_times": ["a free atom's levels in PySCF, in r²SCAN and then Hartree–Fock, to choose its frozen core, 2 runs (1 atoms): 2 to 4 s each on 16 vCPUs (AMD EPYC).", "all-electron runs of a free atom in PySCF: a search of its configurations in r²SCAN, and then LDA, PBE0, ωB97M-V, Hartree–Fock, MP2 and CCSD(T), 2 runs (1 atoms): 10 to 96 s each on 16 vCPUs (AMD EPYC).", "all-electron runs of the pair at each distance in PySCF: a search of its configurations in r²SCAN, and then LDA, PBE0, ωB97M-V, Hartree–Fock, MP2 and CCSD(T) (2 atoms): 2,217 s on 32 vCPUs (AMD EPYC).", "a search of the pair's configurations, in all-electron Hartree–Fock in PySCF (2 atoms): 612 s on 16 vCPUs (AMD EPYC).", "all-electron runs of a free atom in PySCF, from each high-spin filling of its s and d orbitals: r²SCAN, LDA, PBE0, ωB97M-V, Hartree–Fock, MP2 and CCSD(T) (1 atoms): 70 s on 16 vCPUs (AMD EPYC).", "all-electron r²SCAN single points without spin in PySCF, of the pair and its atoms (2 atoms): 102 s on 16 vCPUs (AMD EPYC)."]}